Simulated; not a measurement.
{"formula": "NiPd3", "space_group": "P4/mmm", "property": "surface energy and work function", "of": {"face": "(1 0 0)", "terminations": ["NiPd, with 2 Pd at 1.37 Å beneath it as cut", "2 Pd, with NiPd at 1.37 Å beneath it as cut"]}, "method": {"name": "r²SCAN on a slab", "program": "dft", "known_error": "In our r²SCAN tests on four faces of Fe and Ni, work functions were 0.25 to 1.0 eV too low, and Fe's mean surface energy matched measurement; other magnets' are untested."}, "notes": ["The slab was started in the crystal's magnetic order, and no other was tried at the face.", "The surface stress is rough: in our test on one face of a metal, it went from 0.8 to 1.9 N/m with the mesh and the thickness.", "The moments are sizes, for each element's outermost atoms, however deep those lie. Each is within a sphere whose radius is about 0.4 of its atom's shortest bond, so a change in that bond at the face changes the value by that alone.", "The cut breaks 34.5 Pd–Pd (2.75 to 2.80 Å), 19.7 Ni–Pd (2.57 Å) and 4.9 Ni–Ni (2.75 Å) bonds per nm², for the two new faces together.", "The slab's two sides differ, so its energy and stress are their means, and any pair of numbers is in the order of the terminations.", "The slab is bare and stoichiometric. A learned potential (PET-OMat) chose its cut and starting positions, from which r²SCAN relaxed it, with its middle held. A reconstruction may have been missed, and no other thickness was tried.", "The remaining notes are on the crystal's structure and ground state.", "r²SCAN can give a metal moments that are too large, or that the real one lacks, and can choose the wrong order."], "structure": {"cell": {"a": 2.747, "c": 7.396}, "sites": [["Ni", "1a", 0, 0, 0], ["Pd", "1b", 0, 0, 0.5], ["Pd", "2h", 0.5, 0.5, 0.2277]], "relaxed_in": "r²SCAN", "starting_structure": "a guess, made by putting other elements into another crystal's structure, and relaxing or resizing it with learned potentials", "slab": {"atoms": 16, "thickness_A": 11.0, "surface_cell": {"a": 2.75, "b": 7.4, "gamma": 90.0}}}, "values": {"mean_surface_energy_J_per_m2": 1.89, "work_function_eV": [4.43, 4.59], "mean_tensile_surface_stress_averaged_over_directions_N_per_m": 0.9, "outer_atoms_move_out_from_slab_middle_A": [{"Ni": -0.27, "Pd": -0.06}, {"Pd": -0.05}], "moment_within_spheres_of_topmost_atoms_μB": [{"Ni": 1.21, "Pd": 0.29}, {"Ni": 1.19, "Pd": 0.33}], "their_moment_within_spheres_in_the_crystal_μB": [{"Ni": 1.12, "Pd": 0.22}, {"Ni": 1.12, "Pd": 0.36}]}, "ground_state": {"method": "r²SCAN", "program": "dft", "energy_above_hull_meV_per_atom": 0, "magnetic_order": "ferromagnetic"}, "notes_on_the_results": {"notes": ["Another cut of this face gives 1.86 J/m².", "Another cut of this face gives 1.85 J/m²."]}, "run_times": {"this_property": ["The learned potential PET-OMat, first guess at the structure, which DFT may not use (4 atoms): 9 s on 4 vCPUs (AMD EPYC).", "The learned potential PET-OMat, screening and relaxations of candidate slabs, 3 runs (at most 96 atoms): from 23 s (1 face) to 2.0 min (14 faces) on 16 vCPUs, summing to 3.1 min.", "r²SCAN relaxation in a fixed cell, 5 runs (spin-polarised, cell with vacuum): from 18 s (8 atoms, 196 k-points, 3 steps) to 3.3 min (32 atoms, 42 k-points, 5 steps) on 16 vCPUs (AMD EPYC), summing to 7.3 min.", "r²SCAN single point, 5 runs (spin-polarised): from 34 s (8 atoms, 1,920 k-points) to 3.9 min (32 atoms, 80 k-points, cell with vacuum) on 16 vCPUs (AMD EPYC), summing to 10 min.", "r²SCAN single point, 4 runs (spin-polarised): from 28 s to 61 s (both of those: 4 atoms, 3,600 k-points) on 4 vCPUs (AMD EPYC), summing to 3.2 min.", "Together these used 5.7 vCPU-hours.", "These runs were for 5 cuts of its faces together."]}}